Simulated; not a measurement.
{"formula": "EuNi2P2", "space_group": "I4/mmm", "property": "electric field gradients and quadrupole couplings", "method": {"name": "r²SCAN", "program": "our DFT code", "known_error": "In our tests on 74 crystals, none a known magnet or with a U, 83 quadrupole couplings lay typically 10% from the measured ones, but small ones can be far off, and in four salts with nearly degenerate d orbitals Fe's Mössbauer splittings were mostly 1.6 to 3 times too large."}, "notes": ["The gradients are for atoms at rest. Vzz is the tensor's principal value of largest size. A coupling is the size of eQVzz/h, for the isotope's tabulated quadrupole moment Q (Stone, IAEA, INDC(NDS)-0833, 2021).", "Spin–orbit coupling is left out, which can move the gradients at and beside Eu. In our tests it moved some heavy elements' by next to nothing, and Bi's in Bi₂Se₃ by over half.", "The gradient at Ni is less sure than the known error says. In our repeats of gradients over 0.3 × 10²¹ V/m² that passed our other checks, our DFT code's and VASP's sizes differed by over a quarter at 17 of 48 sites of Ni and 12 of 44 of Ir, against 4% of all others.", "We haven't compared a gradient at Eu with measurement, so the known error doesn't cover it.", "The gradients are those of the magnetic state, whose order, uneven filling of the orbitals or slight distortion can give a site a gradient or an asymmetry that the structure's symmetry forbids. Where it makes a site's atoms differ, the largest is given. An NQR line leaves out the hyperfine field of that order, which would split it.", "The remaining notes are on the crystal's structure and ground state.", "r²SCAN puts Eu's filled 4f levels too high, which narrows the gap of a compound of divalent Eu or closes it, and its volume can be 5% too small.", "r²SCAN can choose the wrong magnetic order in a metal."], "caution": "Some of these results are doubtful; see the notes after them.", "structure": {"cell": {"a": 3.928, "c": 9.483}, "sites": [["Eu", "2a", 0, 0, 0], ["Ni", "4d", 0, 0.5, 0.25], ["P", "4e", 0, 0, 0.3717]], "relaxed_in": "r²SCAN", "starting_structure": "a measured one from the Crystallography Open Database"}, "values": {"sites": {"Eu": {"Vzz_1e21_V_per_m2": -1.76, "asymmetry": 0.0, "Vzz_axis": "along c", "isotope": "151Eu", "quadrupole_coupling_size_MHz": 38.5, "highest_NQR_line_MHz": 11.5}, "Ni": {"Vzz_1e21_V_per_m2": 1.39, "asymmetry": 0.0, "isotope": "61Ni", "quadrupole_coupling_size_MHz": 5.43, "highest_NQR_line_MHz": 2.72}, "P": {"Vzz_1e21_V_per_m2": 6.96, "asymmetry": 0.0}}}, "ground_state": {"method": "r²SCAN", "program": "our DFT code", "energy_above_hull_meV_per_atom": 0, "magnetic_order": "antiferromagnetic"}, "notes_on_the_results": {"notes": ["At Ni and P, a coarser mesh of k-points may change the gradient by up to a quarter, or by 0.04 × 10²¹ V/m² where it is small."]}, "run_times": {"this_property": ["Our DFT code, r²SCAN single point with electric field gradients, 2 runs (10 atoms, spin-polarised): 21 s (1,280 k-points) and 33 s (2,700 k-points) on 16 vCPUs (AMD EPYC)."]}}